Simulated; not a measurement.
{"formula": "Cs3Li2PbF9", "space_group": "P-3m1", "property": "relaxed structure and formation energy", "method": {"name": "r²SCAN", "program": "our DFT code", "known_error": "On oxides and halides in our tests, it missed measured formation enthalpies by 0.07 eV per atom and volumes by 1% on average. Its competing phases and elements may have used any of our builds. Put on one zero, their energies agreed within 0.13 meV per atom in nine of ten, but about one magnetic run in fifty ended in another state."}, "notes": ["A learned potential took the relaxation's first steps, and DFT finished it. No distortion of lower symmetry was looked for, except any that an order of spins or orbitals brings, so the crystal may be unstable against one.", "The values with spin–orbit coupling rest on a further run, with no atom moved. All the others leave it out. In our tests on six compounds, our DFT code and VASP differed by 0.01 eV per atom on average in the coupling's effect on the formation energy.", "The hull is built from a list of measured and predicted phases of these elements, in the same method. Most of those were relaxed by a learned potential and then loosely by DFT, which in a few left the potential's cell as it was.", "Without spin–orbit coupling, which lowers free atoms of Tl, Pb, Bi and Po, the cohesive energy is too high.", "A label such as Cs1 counts that element's sites, in the structure's order.", "The formation energy is relative to bcc Cs, bcc Li, fcc Pb and F₂ molecules.", "Our list of phases has no other structure of this formula, so none was compared.", "The gap of a halide in r²SCAN is typically 25 to 35% too narrow, by our tests."], "structure": {"cell": {"a": 6.194, "c": 8.121}, "sites": [["Cs", "1a", 0, 0, 0], ["Cs", "2d", "1/3", "2/3", 0.3131], ["Li", "2d", "1/3", "2/3", 0.9282], ["Pb", "1b", 0, 0, 0.5], ["F", "3e", 0.5, 0, 0], ["F", "6i", 0.1575, 0.8425, 0.6487]], "relaxed_in": "r²SCAN", "before_relaxation": {"source": "a calculated one from the Alexandria database", "space_group": "P-3m1", "cell": {"a": 6.305, "c": 8.384}, "sites": [["Cs", "1a", 0, 0, 0], ["Cs", "2d", "1/3", "2/3", 0.3126], ["Li", "2d", "1/3", "2/3", 0.933], ["Pb", "1b", 0, 0, 0.5], ["F", "3e", 0.5, 0, 0], ["F", "6i", 0.1567, 0.8433, 0.6467]]}}, "values": {"formation_energy_eV_per_atom": -2.776, "energy_above_hull_meV_per_atom": 45, "cohesive_energy_eV_per_atom": 3.84, "band_gap_eV": 3.2, "gap_is_direct": true, "least_direct_gap_eV": 3.2, "density_g_per_cm3": 4.87, "volume_Å3_per_atom": 17.99, "magnetic_order": "none", "formation_energy_with_spin_orbit_eV_per_atom": -2.757, "band_gap_with_spin_orbit_eV": 3.16, "least_direct_gap_with_spin_orbit_eV": 3.16, "dimensions_of_bonding": 3, "is_polar": false, "nearest_neighbours_Å": {"Li–F": 1.88, "Pb–F": 2.08, "Cs–F": 3.1}, "neighbours": {"Cs1": "12 F (6 at 3.10 and 6 at 3.32 Å) [CsF₁₂ cuboctahedron]", "Cs2": "12 F (9 at 3.11 and 3 at 3.31 Å) and 1 Li at 3.13 Å [CsF₁₂ cuboctahedron]", "Li": "3 F at 1.88 Å [LiF₃, with angles of 111°]", "Pb": "6 F at 2.08 Å [PbF₆ octahedron]", "F1": "2 Li at 1.88 Å (180° apart) and 4 Cs (2 at 3.10 and 2 at 3.11 Å)", "F2": "1 Pb at 2.08 Å and 4 Cs (2 at 3.11, 1 at 3.31 and 1 at 3.32 Å)"}, "shortest_distances_of_other_pairs_Å": {"Li–Li": 3.76, "Cs–Pb": 3.88}, "lowest_mixture_of_other_formulas": [{"formula": "Cs2PbF6", "space_group": "P-3m1", "share_of_atoms": 0.6, "formation_energy_eV_per_atom": -2.656, "structure_is_by_analogy": true}, {"formula": "CsLiF2", "space_group": "C2/c", "share_of_atoms": 0.267, "formation_energy_eV_per_atom": -3.019, "structure_is_from": "the Materials Project"}, {"formula": "LiF", "space_group": "Fm-3m", "share_of_atoms": 0.133, "formation_energy_eV_per_atom": -3.171, "structure_is_from": "the Materials Project"}], "energy_above_that_mixture_meV_per_atom": 45}, "notes_on_the_results": {"notes": ["Through its 3 F, Li shares corners with 3 Li (Li–F–Li 180°). Through its 6 F, Pb shares no corner. That count leaves out Cs.", "No moments survive from a start with parallel spins.", "The band gap is direct, at Γ. The valence bands are as high at A, to within 0.01 eV."]}, "run_times": {"relaxation_and_ground_state": ["The learned potential PET-MAD, first guess at the structure, which DFT may not use (15 atoms): 18 s on 4 vCPUs (AMD EPYC).", "Our DFT code, r²SCAN single point, 3 runs (15 atoms): from 9 s (36 k-points) to 16 s (144 k-points) on 4 vCPUs (Intel Xeon), summing to 37 s.", "Our DFT code, r²SCAN relaxation (15 atoms, 36 k-points, 6 steps): 14 s on 4 vCPUs (Intel Xeon).", "Our DFT code, r²SCAN single point with band energies, 2 runs (15 atoms, 36 k-points): 10 s (bands at 12 k-points) and 18 s (bands at 46 k-points) on 4 vCPUs (Intel Xeon).", "Our DFT code, r²SCAN+SOC single point with band energies (15 atoms, 36 k-points, bands at 10 k-points): 12 s on 16 vCPUs (Intel Xeon).", "Together these used 9.7 vCPU-minutes."]}}